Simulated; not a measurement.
{"formula": "C14H28N4O18S2V2", "space_group": "P-1", "property": "magnetic ground state among collinear orders", "method": {"name": "r²SCAN+rVV10", "program": "dft", "known_error": "On insulators without a U in our tests, it told rightly whether a magnet has a net moment or is an antiferromagnet in 124 of 135, missed measured ordered moments by 0.4 μB on average, and gave an order to 9 of 22 that really have none. Its competing phases and elements may have used one too. Put on one zero, their energies agreed within 0.13 meV per atom in nine of ten, but about one magnetic run in fifty ended in another state."}, "notes": ["The moments are spins alone, and a site's is that within a sphere whose radius is about 0.4 of its atom's shortest bond.", "A label such as O1 counts that element's sites, in the structure's order.", "Without a U, the gap in r²SCAN+rVV10 of a compound with moments on an open d shell can be several times too narrow."], "caution": "Some of these results are doubtful; see the notes after them.", "values": {"magnetic_order": "antiferromagnetic", "kind_of_order_is_decided_in_this_method": true, "net_moment_μB_per_formula_unit": 0.0, "site_moments_μB": {"V": [0.69, -0.69], "O1": [0.11, -0.11]}, "list_of_orders": [{"order": "spins opposed in all of the V–V pairs at 5.35 Å, all at 5.61 Å, all at 5.63 Å and none at 8.94 Å", "energy_meV_per_magnetic_atom": -1.1}, {"order": "the ground state's order (spins opposed in all of the V–V pairs at 5.35 Å, all at 5.61 Å, all at 5.63 Å and all at 8.94 Å)", "energy_meV_per_magnetic_atom": -1.1}, {"order": "spins opposed in all of the V–V pairs at 5.35 Å, all at 5.61 Å, none at 5.63 Å and all at 8.94 Å", "energy_meV_per_magnetic_atom": -1.1}, {"order": "spins opposed in all of the V–V pairs at 5.35 Å, all at 5.61 Å, none at 5.63 Å and none at 8.94 Å", "energy_meV_per_magnetic_atom": -1.1}, {"order": "parallel spins", "energy_meV_per_magnetic_atom": 0}]}, "structure": {"cell": {"a": 6.119, "b": 8.553, "c": 12.003, "alpha": 76.92, "beta": 75.5, "gamma": 82.09}, "sites": [["N", "2i", 0.0301, 0.116, 0.0658], ["N", "2i", 0.0684, 0.45, 0.2986], ["H", "2i", 0.0655, 0.4906, 0.3732], ["H", "2i", 0.0971, 0.546, 0.7102], ["H", "2i", 0.0786, 0.9063, 0.7516], ["H", "2i", 0.0646, 0.8728, 0.1481], ["H", "2i", 0.0944, 0.2045, 0.3781], ["H", "2i", 0.1245, 0.7107, 0.8358], ["H", "2i", 0.1161, 0.2017, -0.0044], ["H", "2i", 0.1599, 0.5274, 0.2284], ["H", "2i", 0.2923, 0.3199, 0.1149], ["H", "2i", 0.2816, 0.7753, 0.9699], ["H", "2i", 0.2867, 0.9767, 0.8846], ["H", "2i", 0.3229, 0.9607, 0.0912], ["H", "2i", 0.3393, 0.1219, 0.1945], ["H", "2i", 0.3547, 0.2955, 0.318], ["V", "2i", 0.3625, 0.8089, 0.3873], ["C", "2i", 0.0031, 0.8161, 0.8257], ["C", "2i", 0.159, 0.9542, 0.0732], ["C", "2i", 0.1893, 0.2854, 0.3035], ["C", "2i", 0.1926, 0.8953, 0.9599], ["C", "2i", 0.2181, 0.228, 0.1894], ["C", "2i", 0.3849, 0.4757, 0.5005], ["C", "2i", 0.4263, 0.9599, 0.558], ["O", "2i", 0.1298, 0.8888, 0.3556], ["O", "2i", 0.1858, 0.3624, 0.9054], ["O", "2i", 0.2515, 0.5871, 0.4569], ["O", "2i", 0.3053, 0.856, 0.5535], ["O", "2i", 0.3423, 0.3344, 0.5441], ["O", "2i", 0.3796, 0.5252, 0.7265], ["O", "2i", 0.4107, 0.6098, 0.1259], ["O", "2i", 0.4408, 0.0046, 0.6486], ["O", "2i", 0.455, 0.2322, 0.7651], ["S", "2i", 0.4038, 0.3823, 0.8191]], "relaxed_in": "r²SCAN+rVV10", "starting_structure": "a measured one from the Crystallography Open Database"}, "ground_state": {"method": "r²SCAN+rVV10", "program": "dft", "energy_above_hull_meV_per_atom": 130}, "notes_on_the_results": {"notes": ["By their coarse meshes of k-points, the list's energies can be several meV off.", "Spins are opposed in all of the V–V pairs at 5.35 Å and in all at 5.61 Å. The spins form alternating (010) layers, 3.2 to 5.1 Å apart.", "This is the lowest state found from 17 collinear starts. The list's distances and energies, per V, are from rougher runs with fewer k-points, on the structure relaxed from parallel spins. With the full k-points, and relaxed only where that promised a gain, this state lies 1.1 meV per V below parallel spins. Relaxing this order promised next to no gain, so its structure is the one to which the parallel start relaxed. The list leaves out further states, from −0.9 up."]}}